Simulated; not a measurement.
{"formula": "BaAgSeF", "space_group": "P4/nmm", "property": "point defect", "of": {"defect": "F vacancy"}, "method": {"name": "r²SCAN supercell at one k-point, searched from several starting structures in PBEsol, corrected for its size, and set against HSE06's band edges", "program": "VASP 6.6.1, with our DFT code for the band edges and the permittivity, and pydefect 0.10.1 for the correction", "known_error": "Seven anion vacancies' levels were 0.6 eV from measured ones on average; formation energies were 0.5 eV off for Schottky and Frenkel pairs, nearly all in halides, and a like calculation of neutral oxygen vacancies was 0.8 eV off."}, "notes": ["Charges from +1 to −1 were calculated, in a supercell of 48 atoms whose images lie 9.7 Å apart. There, at one mean-value k-point, away from Γ, VASP relaxed six defect structures with PBEsol, and then, with r²SCAN, the best at each charge that the defect held. A relaxation stops, often at its first step in the second functional, once it is predicted to gain under 4 meV more in the first or 8 meV in the second, and that gain is counted. One that runs out of steps may have up to 50 meV left. The size correction (after Kumagai and Oba) uses a static permittivity of 12.7 to 14.8 by axis.", "F₂ is taken as no richer than at 1000 K and 1 bar, and all else is at 0 K.", "The remaining notes are on the crystal's structure and ground state.", "r²SCAN puts Cu's and Ag's filled d levels too high, so such a compound's gap is typically 0.6 to 1.1 eV too narrow, and can close."], "structure": {"origin_choice": 2, "cell": {"a": 4.354, "c": 9.489}, "sites": [["Ag", "2a", 0.75, 0.25, 0], ["Ba", "2c", 0.25, 0.25, 0.3411], ["Se", "2c", 0.25, 0.25, 0.8185], ["F", "2b", 0.75, 0.25, 0.5]], "relaxed_in": "r²SCAN", "starting_structure": "a calculated one from the Materials Project"}, "values": {"host_band_gap_eV": 2.27, "stable_charges": [1, 0], "transition_levels": [{"charges": "+1/0", "above_valence_band_eV": 2.04, "below_conduction_band_eV": 0.23}], "formation_energy_with_fermi_level_at_valence_band_top_eV": {"+1": 0.16, "0": 2.2, "-1": 4.65}, "formation_energy_with_fermi_level_in_mid_gap_eV": 1.29, "growth_for_these_energies": {"favours_the_defect": "most", "chemical_potentials_from_elements_at_0_K_eV": {"F": -4.34}, "in_equilibrium_with": ["elemental Ag", "solid BaSe from the Materials Project"]}, "opposite_growth": {"chemical_potentials_from_elements_at_0_K_eV": {"F": -3.65}, "in_equilibrium_with": ["solid BaF₂ from the Materials Project", "solid AgSe₂ (structure by analogy)", "solid Ag₂Se from the Materials Project"], "adds_to_formation_energy_eV": 0.7}, "unpaired_electrons": {"+1": 0, "0": 1}, "capture_of_a_carrier": {"charge_before": 0, "captures": "hole", "zero_phonon_line_eV": 2.04, "relaxation_energy_eV": 0.49, "mean_phonon_energy_meV": 20, "huang_rhys_factor": 24.4, "classical_barrier_to_nonradiative_capture_eV": 1.24, "emission_peak_if_radiative_eV": 1.56, "emission_width_at_300_K_eV": 0.38}}, "ground_state": {"method": "r²SCAN", "program": "our DFT code", "energy_above_hull_meV_per_atom": 0, "magnetic_order": "none"}, "notes_on_the_results": {"notes": ["Aligned by the mean electrostatic potential, HSE06's valence-band top lies 0.39 eV below r²SCAN's, and its conduction-band bottom 0.17 eV above r²SCAN's, whose gap is 1.71 eV with the supercell's settings. Unless it is said below, a deep level stays put while those edges move, so its depth changes by that edge's shift.", "No negative state was found to be stable in the gap (though the crossing (0/−1) lies only 0.18 eV inside the conduction band).", "At a charge of +1, its 4 nearest Ba (at first 2.65 Å away) move about 0.2 Å outwards, and its 4 nearest F (at first 3.08 Å away) move about 0.15 Å inwards. At a charge of 0, with one unpaired electron and 63% of the atoms' spin on four Ba, its 4 nearest Ba (at first 2.65 Å away) move about 0.05 Å outwards, and its 4 nearest F (at first 3.08 Å away) move by under 0.05 Å on average.", "At a charge of −1 it or the atoms near it can rearrange, but the best such structure that was found misses being stable by 0.18 eV where it comes nearest: its 4 nearest Ba (at first 2.65 Å away) move about 0.15 Å outwards, and its 4 nearest F (at first 3.08 Å away) move by up to 0.2 Å outwards.", "At a charge of 0 the defect can capture a hole from the valence-band top, which frees 2.04 eV. The atoms then move, by 3.6 amu^½ Å in mass-weighted distance, and give 0.49 eV to phonons, so the emission peaks at 1.56 eV. Of that relaxation, 0.23 eV is the correction for the cell's size, mostly for the ions' polarisation beyond it. The motion and its forces are only those within the cell. By the forces that set off that motion, the phonons' mean energy is 20 meV, and so the Huang–Rhys factor is 24. That makes the band 0.23 eV wide at half its height in the cold, and 0.38 eV at 300 K. The two states' parabolas cross 1.2 eV up, which is the classical barrier to capture without light. Any error in HSE06's gap passes into these energies. Stiff modes rule the phonons' mean energy, so the Huang–Rhys factor is a lower bound. In our tests in GaN, this method's emission peaks were 0.15 to 0.9 eV too low."]}, "run_times": {"this_property": ["Our DFT code, r²SCAN single point (8 atoms, 64 k-points): 11 s on 4 vCPUs (AMD EPYC).", "Our DFT code, HSE06 single point (8 atoms, 64 k-points): 13 s on 16 vCPUs (AMD EPYC).", "Our DFT code, r²SCAN single point with band energies (8 atoms, 147 k-points, bands at 4 k-points): 11 s on 4 vCPUs (AMD EPYC).", "Our DFT code, r²SCAN DFPT Γ-point phonons, permittivity and Born charges with their ground state (8 atoms, 72 k-points, further k-points of its own for the field's response): 31 s on 16 vCPUs (AMD EPYC).", "pydefect, finite-size charge corrections, 7 runs: 2 to 3 s each on 4 vCPUs, summing to 15 s.", "Its runs, timed or not, include those on the perfect crystal, and any on an element, but not those behind its hull of competing phases."]}}